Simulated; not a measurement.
{"formula": "C14H12O8Zn2", "space_group": "I4_1/a", "property": "relaxed structure and formation energy", "method": {"name": "r²SCAN+rVV10", "program": "dft", "known_error": "On molecular and organic crystals with hydrogen in our tests, none with a Hubbard U, it put 14 formation energies 0.1 eV per atom below their measured enthalpies, and made volumes 5% too small, on average. Its competing phases and elements may have used any of our builds. Put on one zero, their energies agreed within 0.13 meV per atom in nine of ten, but about one magnetic run in fifty ended in another state."}, "notes": ["The hull is built from a list of measured and predicted phases of these elements, in the same method. Most of those were relaxed by a learned potential and then loosely by DFT, which in a few left the potential's cell as it was.", "The formation energy leaves out zero-point energy, which matters with so much hydrogen.", "An organic compound can lie far above the hull and still keep, since its bonds change only over high barriers.", "The groups are judged by their atoms' distances, and leave out bonds to metals.", "A label such as H1 counts that element's sites, in the structure's order.", "The formation energy is relative to hcp Zn, H₂ molecules, graphite and O₂ molecules.", "Our list of phases has no other structure of this formula, so none was compared.", "The gap in r²SCAN+rVV10 is typically 20 to 30% too narrow, by our tests."], "structure": {"origin_choice": 2, "cell": {"a": 7.315, "c": 24.635}, "sites": [["Zn", "8e", 0, 0.25, 0.0304], ["H", "16f", 0.0462, 0.0881, 0.4005], ["H", "16f", 0.0747, 0.3447, 0.5269], ["H", "16f", 0.1248, 0.4316, 0.3499], ["C", "8e", 0, 0.25, 0.5531], ["C", "16f", 0.0292, 0.0091, 0.6249], ["C", "16f", 0.106, 0.3844, 0.661], ["C", "16f", 0.2052, 0.0257, 0.305], ["O", "16f", 0.1404, 0.0681, 0.2591], ["O", "16f", 0.1516, 0.4055, 0.1751]], "relaxed_in": "r²SCAN+rVV10", "before_relaxation": {"source": "a measured one from the Crystallography Open Database", "space_group": "I4_1/a", "origin_choice": 2, "cell": {"a": 7.261, "c": 25.471}, "sites": [["Zn", "8e", 0, 0.25, 0.0285], ["H", "16f", 0.02, 0.058, 0.397], ["H", "16f", 0.074, 0.343, 0.536], ["H", "16f", 0.129, 0.443, 0.354], ["C", "8e", 0, 0.25, 0.5551], ["C", "16f", 0.0326, 0.008, 0.625], ["C", "16f", 0.1062, 0.3875, 0.66], ["C", "16f", 0.2031, 0.0293, 0.3066], ["O", "16f", 0.1379, 0.0675, 0.2624], ["O", "16f", 0.1488, 0.4102, 0.1782]]}}, "values": {"formation_energy_eV_per_atom": -0.587, "energy_above_hull_meV_per_atom": 132, "cohesive_energy_eV_per_atom": 5.09, "band_gap_eV": 4.78, "gap_is_direct": false, "least_direct_gap_eV": 4.84, "density_g_per_cm3": 2.21, "volume_Å3_per_atom": 9.15, "magnetic_order": "none", "covalent_groups_of_non_metals_per_formula_unit": {"C14H12O8": 1}, "dimensions_of_bonding": 3, "is_polar": false, "nearest_neighbours_Å": {"H–C": 1.09, "C–O": 1.26, "C–C": 1.52, "Zn–O": 1.93}, "neighbours": {"Zn": "4 O (2 at 1.93 and 2 at 1.94 Å) [ZnO₄ tetrahedron, angles 101 to 120°]", "H1, H2 and H3": "1 C at 1.09 to 1.10 Å", "C1 and C2": "2 H at 1.09 to 1.10 Å (108° apart) and 2 C at 1.53 to 1.54 Å (C–C–C 109 to 110°)", "C3": "4 C (1 at 1.52, 2 at 1.53 and 1 at 1.54 Å)", "C4": "2 O at 1.26 Å (124° apart) and 1 C at 1.52 Å", "O1 and O2": "1 C at 1.26 Å and 1 Zn at 1.93 to 1.94 Å (C–O–Zn 120 to 145°)"}, "shortest_distances_of_other_pairs_Å": {"Zn–Zn": 3.95}, "lowest_mixture_of_other_formulas": [{"formula": "H2O", "space_group": "R-3", "share_of_atoms": 0.5, "formation_energy_eV_per_atom": -1.067, "structure_is_from": "the Materials Project"}, {"formula": "C", "share_of_atoms": 0.389}, {"formula": "ZnO", "space_group": "P6_3mc", "share_of_atoms": 0.111, "formation_energy_eV_per_atom": -1.665, "structure_is_from": "the Materials Project"}], "energy_above_that_mixture_meV_per_atom": 132}, "measured": ["Measured at 158 K: a = 7.261 Å and c = 25.471 Å (Journal of the American Chemical Society, 2005; COD 4111421). The relaxed volume is 1.8% smaller. In the measured cell, the relaxed fractional coordinates put every atom but H within 0.09 Å of its measured place, and every H within 0.31 Å. A measured place of H is often rough, above all where it was found with X-rays, which hardly see H and put it too near the atom that it is bonded to."], "notes_on_the_results": {"notes": ["DFT reaches this structure both by itself and after a learned potential has taken the relaxation's first steps. No distortion of lower symmetry was looked for, except any that an order of spins or orbitals brings, so the crystal may be unstable against one.", "No moments survive from a start with parallel spins.", "The band gap is indirect, from a point near k = (0.18, 0.43, 1) to Γ. The least direct gap lies at Γ. Here k is in the reciprocal axes of the conventional cell."]}, "run_times": {"relaxation_and_ground_state": ["The learned potential PET-MAD, first guess at the structure, which DFT may not use (72 atoms): 21 s on 4 vCPUs (AMD EPYC).", "r²SCAN+rVV10 single point, 3 runs (72 atoms): from 12 s (75 k-points) to 14 s (25 k-points, spin-polarised) on 16 vCPUs (AMD EPYC), summing to 40 s.", "r²SCAN+rVV10 relaxation, 2 runs (72 atoms): 8 s (9 k-points, 7 steps) and 21 s (25 k-points, 8 steps) on 16 vCPUs (AMD EPYC).", "r²SCAN+rVV10 single point with band energies, 2 runs (72 atoms, 25 k-points): 13 s (bands at 17 k-points) and 16 s (bands at 36 k-points) on 16 vCPUs (AMD EPYC).", "Together these used 28 vCPU-minutes."]}}